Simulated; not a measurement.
{"formula": "Ni2Al3", "space_group": "P-3m1", "property": "barrier to an atom's migration", "of": {"atom": "Al", "mechanism": "interstitial", "path": "the easiest that leads in all three directions"}, "method": {"name": "r²SCAN in a supercell, on paths from nudged elastic bands in the learned potential PET-MAD", "program": "The DFT code, with UPET 0.3.1 and ASE 3.30 for the paths"}, "notes": ["The barrier is the least energy, above the lowest form of one isolated interstitial, at which the hops that were found join into one network in three directions. The energy to make the interstitial, its binding to other defects, and zero-point motion are left out.", "The supercell has 60 atoms and repeats every 9.4 Å, with the crystal's lattice held. The interstitial is neutral, since the crystal is a metal.", "The potential's own values, the hops' lengths, the neighbours at the saddle and the size corrections come from structures that the learned potential PET-MAD relaxed and DFT didn't. The potential was trained on r²SCAN.", "Each energy has its own size correction, for the strain between the defect and its periodic copies, which the potential finds in a cell of 240 atoms.", "Fixed settings of the search for hops, unless a run says otherwise: BFGS relaxes the defect's forms to 0.015 eV/Å or for 150 steps, whichever comes first. A band starts with 5 to 9 images between its ends, and has springs of 1 eV/Å² and the improved tangent. FIRE moves it to 0.3 eV/Å or for 25 steps, and then, with its top image climbing and looser limits for the others, to 0.04 eV/Å or for 80 steps. A band that passes a resting place is split there. A top image that hasn't settled is then moved on its own, by BFGS. A hop is given up if its ends relax to other places, if over 0.12 eV/Å is left on its top image, or if an atom jumps over 2.2 Å between images. In a larger cell BFGS relaxes each form and saddle to 0.01 eV/Å or for 110 steps, with a saddle kept from moving along its band. Any band still running 120 minutes into the search is stopped, and so is any relaxation at 180 minutes.", "Fixed settings of DFT's correction of a hop: it takes up to 10 quasi-Newton steps, which start from the potential's force constants and move no atom over 0.2 Å. They end once the next is predicted to change the energy by under 0.02 eV, or 0.06 after the last that is allowed, and that change is added. A saddle whose first forces reach 0.15 eV/Å (rms) is also tested by a step off it, if any step is left."], "caution": "Some of these results are doubtful; see the notes after them.", "structure": {"cell": {"a": 4.007, "c": 4.861}, "sites": [["Ni", "2d", "1/3", "2/3", 0.1462], ["Al", "1a", 0, 0, 0], ["Al", "2d", "1/3", "2/3", 0.6484]], "relaxed_in": "r²SCAN", "starting_structure": "a calculated one from the Materials Project"}, "values": {"barrier_in_all_three_directions_eV": 1.36, "hops_calculated_in_DFT": [{"between": "two like interstitial sites", "atoms_move_by_Å": [2.42, 2.42], "saddle_above_the_lowest_form_eV": 1.36}], "neighbours_of_the_atom_that_moves_farthest": {"at_the_limiting_saddle": "3 Ni at 2.34 to 2.49 Å and 5 Al at 2.49 to 2.88 Å", "nearest_other_atom_there": "Ni at 2.95 Å", "nearest_Ni_there_had_they_not_moved": "2.35 to 2.58 Å"}, "size_correction_in_the_barrier_eV": 0.0, "by_the_learned_potential_alone": {"barrier_in_all_three_directions_eV": 1.45, "energies_along_the_limiting_hop_without_size_correction_eV": [0.0, 0.44, 1.14, 1.45, 1.13, 0.43, 0.0], "limiting_hop_bows_by_Å": 0.1}}, "ground_state": {"method": "r²SCAN", "program": "dft", "energy_above_hull_meV_per_atom": 0, "magnetic_order": "none"}, "notes_on_the_results": {"notes": ["As the potential relaxes it, without DFT, the interstitial is at (0.00, 0.00, 0.50), with 8 Al at 2.58 to 2.71 Å and 6 Ni at 2.78 Å.", "For the interstitial and the saddle, DFT's energy is that of a structure which the potential relaxed and DFT didn't, since DFT's forces on it were already small. The path also needs 1 other kind of hop, with a lower saddle, which this calculation left to the potential.", "On the potential's interstitial and saddle, r²SCAN found forces of 0.06 eV/Å (rms), so small that the energy to be gained by relaxing was only estimated.", "The easiest path, which crosses the crystal along c, takes 0.66 eV, by a calculation that rests partly on structures which only the potential relaxed.", "In the supercell the potential has 0.67 eV for the saddle that limits its own easiest path, and on the same structures, with no atom moved, a second potential, PET-OMat, has 0.53 eV.", "The search follows a limited number of forms and hops, and can miss a lower path. Of 3 candidate hops, 2 were followed to a saddle."]}, "run_times": {"this_property": ["The learned potential PET-MAD, relaxations and nudged elastic bands for an interstitial's hops (61 atoms, at least 2 paths, minima and saddles relaxed again with 241 atoms): 2.6 min on 16 vCPUs (AMD EPYC).", "The learned potential PET-MAD, finite-difference Hessian to precondition DFT's steps, 2 runs (61 atoms): 53 to 54 s each on 4 vCPUs (AMD EPYC).", "r²SCAN single point, 2 runs (61 atoms, 81 k-points): 24 to 79 s each on 16 vCPUs (AMD EPYC).", "Together these used 77 vCPU-minutes."]}}